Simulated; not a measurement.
{"formula": "Ba2Mg3In", "space_group": "R-3m", "property": "electric field gradients and quadrupole couplings", "method": {"name": "r²SCAN", "program": "dft", "known_error": "In our tests on 74 crystals, 83 quadrupole couplings of various elements lay typically 10% from the measured ones, and within 25% four times in five, though small ones can be far off."}, "notes": ["The gradients are for atoms at rest. Vzz is the tensor's principal value of largest size. A coupling is the size of eQVzz/h, for the isotope's tabulated quadrupole moment Q (Stone, IAEA, INDC(NDS)-0833, 2021).", "Spin–orbit coupling is left out, which can move the gradients at and beside In. In our tests it moved some heavy elements' by next to nothing, and Bi's in Bi₂Se₃ by over half."], "caution": "Some of these results are doubtful; see the notes after them.", "structure": {"cell": {"a": 6.482, "c": 16.189}, "sites": [["Ba", "6c", 0, 0, 0.3718], ["Mg", "9d", 0.5, 0, 0.5], ["In", "3a", 0, 0, 0]], "relaxed_in": "r²SCAN", "starting_structure": "a calculated one from the Alexandria database"}, "values": {"sites": {"Ba": {"Vzz_1e21_V_per_m2": -1.55, "asymmetry": 0.0, "isotope": "137Ba", "quadrupole_coupling_size_MHz": 8.84, "highest_NQR_line_MHz": 4.42}, "Mg": {"Vzz_1e21_V_per_m2": -0.26, "asymmetry": 0.04, "isotope": "25Mg", "quadrupole_coupling_size_MHz": 1.25, "highest_NQR_line_MHz": 0.374}, "In": {"Vzz_1e21_V_per_m2": 7.78, "asymmetry": 0.0, "Vzz_axis": "along c", "isotope": "115In", "quadrupole_coupling_size_MHz": 145, "highest_NQR_line_MHz": 24.2}}}, "ground_state": {"method": "r²SCAN", "program": "dft", "energy_above_hull_meV_per_atom": 27, "magnetic_order": "none"}, "notes_on_the_results": {"notes": ["By Löwdin's projections, In's p orbital along the axis of Vzz holds 0.98 electrons, and the two across it 0.95 each on average. These counts move charge from anions to cations, so they compare only between sites with like neighbours, and to about 0.03 electron. In our tests an imbalance of under 0.2 electron followed the gradient poorly.", "At Ba and Mg, a coarser mesh of k-points may change the gradient by up to a quarter, or by 0.04 × 10²¹ V/m² where it is small."]}, "run_times": {"this_property": ["r²SCAN single point with electric field gradients (6 atoms, 13×13×13 k-mesh): 11 s on 16 vCPUs (AMD EPYC).", "r²SCAN single point with electric field gradients (6 atoms, 1,024 k-points): 17 s on 4 vCPUs (AMD EPYC).", "r²SCAN single point (6 atoms, 448 k-points): 13 s on 4 vCPUs (AMD EPYC).", "Together these used 4.9 vCPU-minutes."]}}